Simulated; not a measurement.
{"formula": "Co2Ge3S3", "space_group": "R-3", "property": "point defect", "of": {"defect": "Se on S's site", "site": ["S", "18f", 0.0538, 0.4529, 0.1002]}, "method": {"name": "r²SCAN supercell at one k-point, searched from several starting structures in PBEsol, corrected for its size, and set against HSE06's band edges", "program": "VASP 6.6.1, with our DFT code for the band edges and the permittivity, and pydefect 0.10.1 for the correction", "known_error": "This sort of defect wasn't checked systematically, but donors' levels deeper than 0.1 eV were 0.4 eV from measured ones on average, and anion vacancies' 0.6 eV; formation energies were 0.5 eV off for Schottky and Frenkel pairs, nearly all in halides, and a like calculation of neutral oxygen vacancies was 0.8 eV off."}, "notes": ["An electron that might trap itself beside it wasn't sought. Only the nearest neighbours are listed, so longer bonds may be left out. HSE06 may make the gap of a non-magnetic compound of Co far too wide, as it does pyrite's by over 1 eV, so levels may lie nearer one edge or both than is given. The edges' error also passes into the formation energies of charged states, and of those with a shallow or localised carrier."], "structure": {"cell": {"a": 11.304, "c": 13.877}, "sites": [["Co", "6c", 0, 0, 0.2447], ["Co", "18f", 0.0004, 0.4981, 0.7563], ["Ge", "18f", 0.0109, 0.8376, 0.3396], ["Ge", "18f", 0.0602, 0.4557, 0.6057], ["S", "18f", 0.0189, 0.8381, 0.8345], ["S", "18f", 0.0538, 0.4529, 0.1002]], "relaxed_in": "r²SCAN", "starting_structure": "a calculated one from the Materials Project"}, "values": {"host_band_gap_eV": 1.19, "stable_charges": [0], "transition_levels": [], "formation_energy_with_fermi_level_at_valence_band_top_eV": {"0": 0.08}, "formation_energy_with_fermi_level_in_mid_gap_eV": 0.08, "growth_for_these_energies": {"favours_the_defect": "most", "chemical_potentials_from_elements_at_0_K_eV": {"Se": -0.38, "S": -0.64}, "in_equilibrium_with": ["solid Co₂Ge₃Se₃ from the Materials Project"]}}, "ground_state": {"method": "r²SCAN", "program": "our DFT code", "energy_above_hull_meV_per_atom": 0, "magnetic_order": "none"}, "notes_on_the_results": {"notes": ["Charges from +2 to −2 were calculated, in a supercell of 64 atoms whose images lie 11.3 Å apart. There, at one mean-value k-point, away from Γ, VASP relaxed 16 defect structures with PBEsol, and then, with r²SCAN, the best at each charge that the defect held. A relaxation stops, often at its first step in the second functional, once it is predicted to gain under 4 meV more in the first or 8 meV in the second, and that gain is counted. One that runs out of steps may have up to 50 meV left. The size correction (after Kumagai and Oba) uses a static permittivity of 22. Of two sites it is on the one that is lowest at a charge of 0, by 0.00 eV in PBEsol. Its other charges were started only there, and on another site its levels may differ.", "Aligned by the mean electrostatic potential, HSE06's valence-band top lies 0.14 eV below r²SCAN's, and its conduction-band bottom 0.33 eV above r²SCAN's, whose gap is 0.72 eV with the supercell's settings. Unless it is said below, a deep level stays put while those edges move, so its depth changes by that edge's shift.", "The defect is neutral at every Fermi level, with no level in the gap.", "At a charge of 0, it has 2 Co at 2.32 Å and 2 Ge at 2.46 to 2.62 Å, where S had 2 Co at 2.23 to 2.26 Å and 2 Ge at 2.38 to 2.56 Å.", "The remaining notes are on the crystal's structure and ground state.", "At its size, the gap in r²SCAN is typically 20 to 40% too narrow, by our tests, and can be under half the real one."]}, "run_times": {"this_property": ["Our DFT code, r²SCAN single point (32 atoms, 3×3×3 k-mesh): 19 s on 4 vCPUs (Intel Xeon 6975P-C).", "Our DFT code, HSE06 single point with band energies (32 atoms, 32 k-points, bands at 1 k-point): 2.2 min on 32 vCPUs (AMD EPYC).", "Our DFT code, HSE06 single point (32 atoms, 32 k-points): 4.6 min on 16 vCPUs (AMD EPYC).", "Our DFT code, r²SCAN single point with band energies (32 atoms, 54 k-points, bands at 4 k-points): 10 s on 16 vCPUs (AMD EPYC).", "Our DFT code, r²SCAN DFPT Γ-point phonons, permittivity and Born charges with their ground state (32 atoms, 54 k-points, further k-points of its own for the field's response): 10 s on one H100 GPU.", "pydefect, finite-size charge corrections, 12 runs: 2 to 3 s each on 4 vCPUs (AMD EPYC), summing to 28 s.", "Its runs, timed or not, include those on the perfect crystal, and any on an element, but not those behind its hull of competing phases."]}}